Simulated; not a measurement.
{"formula": "SbSiSe3", "space_group": "R-3", "property": "quasiparticle band gap", "method": {"name": "G₀W₀ from r²SCAN, without phonons or spin–orbit coupling, but for the values that name the coupling", "program": "dft", "known_error": "In our tests on 16 semiconductors with heavy atoms, none an oxide, G₀W₀ from r²SCAN missed the measured band gap by 0.2 eV on average without spin–orbit coupling, and by 0.13 with it."}, "notes": ["For the gap with spin–orbit coupling, each band edge is moved as the coupling moves it in r²SCAN.", "The DFT code gives the quasiparticle levels, and our own scripts extrapolate them in plane waves and k-points and interpolate them onto a denser mesh of k-points.", "Coordinates of k are in the reciprocal axes of the conventional cell."], "caution": "Some of these results are doubtful; see the notes after them.", "structure": {"cell": {"a": 6.701, "c": 20.375}, "sites": [["Sb", "6c", 0, 0, 0.1663], ["Si", "6c", 0, 0, 0.4439], ["Se", "18f", 0.0004, 0.3259, 0.5902]], "relaxed_in": "r²SCAN+rVV10", "starting_structure": "a guess, made by putting other elements into a known structure and scaling its cell"}, "values": {"band_gap_eV": 1.18, "gap_type": "direct", "valence_top_at": "zone-boundary point k = (0, 0, 1.5)", "conduction_bottom_at": "zone-boundary point k = (0, 0, 1.5)", "least_direct_gap_eV": 1.18, "numerical_error_eV": 0.06, "quasiparticle_weight_at_valence_top": 0.76, "quasiparticle_weight_at_conduction_bottom": 0.78, "gap_between_the_same_states_in_r²SCAN_eV": 0.76, "gap_between_the_same_states_with_bare_exchange_eV": 5.0, "band_gap_with_spin_orbit_eV": 1.09, "least_direct_gap_with_spin_orbit_eV": 1.09}, "ground_state": {"method": "r²SCAN+rVV10", "program": "dft", "energy_above_hull_meV_per_atom": 24, "band_gap_eV": 0.73, "band_gap_with_spin_orbit_eV": 0.65, "magnetic_order": "none"}, "notes_on_the_results": {"notes": ["Those differ slightly, which adds to the error of any difference between the runs, and can by itself fail a check.", "G₀W₀ starts from r²SCAN without rVV10, whose gap on this structure is 0.76 eV.", "On 64 k-points, with the screening and the empty bands cut off at 100 eV, G₀W₀'s gap is an unconverged 1.06 eV. Extrapolating the mesh, from 25 and 64 points, changes that by −0.01 eV. Extrapolating the basis, by runs with harder PAW files and cutoffs of up to 260 eV on a coarser mesh, and by a remainder that is fitted to higher cutoffs in small cells, changes it by +0.12 eV. The numerical error is about ±0.06 eV, mostly from the basis."]}, "run_times": {"this_property": ["G₀W₀@r²SCAN quasiparticle energies with their ground state (10 atoms, 25 k-points, 667 bands, 100 eV screening cutoff): 11 s on 16 vCPUs (AMD EPYC).", "G₀W₀@r²SCAN quasiparticle energies with their ground state (10 atoms, 4×4×4 k-mesh, 667 bands, 100 eV screening cutoff): 19 s on 60 vCPUs (Intel Xeon).", "G₀W₀@r²SCAN quasiparticle energies with their ground state (10 atoms, 4 k-points, 667 bands, 100 eV screening cutoff): 12 s on 4 vCPUs (AMD EPYC).", "G₀W₀@r²SCAN quasiparticle energies with their ground state, 2 runs (10 atoms, 4 k-points): 92 s (718 bands, 105 eV screening cutoff) and 9.2 min (1,344 bands, 165 eV screening cutoff) on 4 vCPUs (AMD EPYC).", "G₀W₀@r²SCAN quasiparticle energies with their ground state (10 atoms, 4 k-points, 2,587 bands, 260 eV screening cutoff): 4.9 min on 16 vCPUs (AMD EPYC).", "r²SCAN+rVV10 single point with band energies (10 atoms, 98 k-points, bands at 12 k-points): 13 s on 4 vCPUs (AMD EPYC).", "r²SCAN single point, 2 runs (10 atoms): 8 s (50 k-points) and 17 s (196 k-points) on 4 vCPUs (AMD EPYC).", "r²SCAN single point with band energies (10 atoms, 98 k-points, bands at 90 k-points): 10 s on 16 vCPUs (AMD EPYC).", "r²SCAN single point with band energies (10 atoms, 98 k-points, bands at 26 k-points): 13 s on 4 vCPUs (AMD EPYC).", "r²SCAN+SOC single point with band energies (10 atoms, 4×4×4 k-mesh, with a search for the band edges over many further k-points): 11 s on 16 vCPUs (AMD EPYC).", "Together these used 2.6 vCPU-hours."]}}